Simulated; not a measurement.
{"formula": "TaV2", "space_group": "P6_3/mmc", "property": "orbital make-up of the electronic states", "method": {"name": "r²SCAN, with Löwdin's projections of the states", "program": "our DFT code", "known_error": "In our tests on 61 crystals, our DFT code and VASP agreed within 0.05 eV on a centre and 1 point on a share nine times in ten, but another choice of orbitals often changes a share by 10 to 60% of itself, and typically moves a centre by 0.1 eV, or by 0.3 for an early metal's d and 0.7 for a metal's p."}, "notes": ["Our DFT code projects the states on free atoms' orbitals, made orthogonal by Löwdin's method, and our own script averages over energy, so counts and shares are approximate.", "A shell's centre is the mean energy of the middle 80% of its filled states, over all its element's atoms, and its marks are the means around their 10% and 90% points. Its count includes its share of the bonds, so a formally empty shell has one too.", "Energies are from the Fermi level, and states are counted down to −17 eV. A shell may have gaps between its marks, so its centre is a mean and needn't be a level. Weight in a distant band can pull a mark far out, and the centre too.", "Densities of states are of both spins, and are converged to about 5%, except beside narrow peaks and in dips. Those at the Fermi level are averaged over about 0.1 eV, so beside a steep edge they take in its tail.", "The rest of the states lies in shells that aren't named, such as most elements' outer s, or in no orbital, as between the atoms. Most metals' empty p shells aren't projected on, so their neighbours' counts and shares take in part of that weight.", "These states are calculated without spin–orbit coupling, which would split Ta 5d."], "structure": {"cell": {"a": 5.067, "c": 8.046}, "sites": [["Ta", "4f", "1/3", "2/3", 0.0619], ["V", "2a", 0, 0, 0], ["V", "6h", 0.8302, 0.6604, 0.25]], "relaxed_in": "r²SCAN", "starting_structure": "a calculated one from the Open Quantum Materials Database"}, "values": {"filled_shells": {"Ta 5d": {"electrons_per_atom": 4.0, "centre_eV": -1.51, "lower_mark_eV": -3.3, "upper_mark_eV": -0.4}, "V 3d": {"electrons_per_atom": 4.0, "centre_eV": -1.28, "lower_mark_eV": -3.1, "upper_mark_eV": -0.3}}, "states_at_the_fermi_level_per_eV_per_atom": 0.75, "mean_states_per_eV_per_atom_in_ranges_from_the_fermi_level": {"−1.5 to 0 eV": 1.87, "−0.3 to 0 eV": 1.27, "0 to 0.3 eV": 0.54, "0 to 1.5 eV": 0.72}, "shares_at_the_fermi_level_percent": {"V 3d": 65, "Ta 5d": 17, "the rest": 18}, "states_at_the_fermi_level_per_eV_per_atom_of_its_element": {"Ta 5d": 0.39, "V 3d": 0.73}}, "ground_state": {"method": "r²SCAN", "program": "our DFT code", "energy_above_hull_meV_per_atom": 0, "magnetic_order": "none"}, "notes_on_the_results": {"notes": ["Within 1.5 eV of the Fermi level the density of states, per eV and atom and averaged over about 0.1 eV, is highest (2.47) at −0.75 eV. It stays above half of that from −1.63 to −0.12 eV, which reaches beyond those 1.5 eV. Within 1.5 eV of the Fermi level it is lowest (0.44) at +0.50 eV."]}, "run_times": {"this_property": ["Our DFT code, r²SCAN single point with density of states (12 atoms, 320 k-points, 1,800-point k-mesh for the density of states): 16 s on 16 vCPUs (AMD EPYC)."]}}